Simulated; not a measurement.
{"formula": "Fr2NaLuCl6", "space_group": "Fm-3m", "property": "refractive index and optical absorption", "method": {"name": "r²SCAN+rVV10 by independent particles, moved to HSE06's gap, without excitons, local fields, phonons or spin–orbit coupling", "program": "dft", "known_error": "In our tests on 54 crystals with direct gaps over 1.2 eV, it missed the refractive index measured below the gap by 3% on average, while Abbe numbers were about a quarter too high, and absorption near the edge was often only half the measured."}, "notes": ["The onsets rest on HSE06's gap, which is too narrow in such halides, and leave out excitons, which lower a real edge and so take back part of that error. In our tests on five, that gap lay from 1.5 eV under the measured edge of absorption to 0.3 above it.", "The remaining notes are on the crystal's structure and ground state.", "Nearly all the compounds of Fr from which the hull is built are copies of like elements' compounds, so a missing competing phase is likelier than usual.", "The gap of a halide in r²SCAN+rVV10 is typically 25 to 35% too narrow, by our tests."], "structure": {"cell": {"a": 10.618}, "sites": [["Fr", "8c", 0.25, 0.25, 0.25], ["Na", "4a", 0, 0, 0], ["Lu", "4b", 0.5, 0.5, 0.5], ["Cl", "24e", 0.2576, 0, 0]], "relaxed_in": "r²SCAN+rVV10", "starting_structure": "a guess, made by putting other elements into another crystal's structure, with its cell estimated from like compounds, by learned potentials and a fit to DFT's volumes"}, "values": {"refractive_index_at_long_wavelengths": 1.72, "electronic_permittivity": 2.96, "refractive_index_at_589_nm": 1.74, "abbe_number": 46, "onset_of_direct_absorption_at_1_per_μm_eV": 6.81, "onset_above_band_gap_eV": 0.08, "onset_of_direct_absorption_at_10_per_μm_eV": 6.95, "direct_absorption_at_589_nm_per_μm": 0, "efficiency_of_an_ideal_solar_cell_0.5_μm_thick_by_direct_absorption_percent": 0.0}, "ground_state": {"method": "r²SCAN+rVV10", "program": "dft", "energy_above_hull_meV_per_atom": 0, "magnetic_order": "none"}, "notes_on_the_results": {"notes": ["Every transition is moved up by 0.76 eV, which makes the least direct gap 6.73 eV, as in HSE06. That is also its band gap.", "The transition across r²SCAN+rVV10's least direct gap, at Γ, is forbidden or nearly so: its Kane energy 2|p|²/m is under 0.01 eV. The first transition at that point whose mean Kane energy is 1 eV or more lies 0.08 eV higher.", "Up to 14 eV, the mean ε₂, smoothed by 0.1 eV, has peaks of 4.4 at 7.5 eV, 4.3 at 10.0 eV and 4.7 at 10.5 eV."]}, "run_times": {"this_property": ["HSE06 single point with band energies (10 atoms, 16 k-points, bands at 2 k-points): 19 s on 16 vCPUs (Intel Xeon).", "r²SCAN+rVV10 single point with independent-particle optics, 2 runs (10 atoms, 4×4×4 k-mesh): 42 s (1 k-point for the optics, 38 empty bands) and 4.2 min (63 empty bands, k·p interpolation between the k-points) on 4 vCPUs (Intel Xeon).", "Together these used 25 vCPU-minutes."]}}